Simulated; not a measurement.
{"formula": "Pu2Br8F", "space_group": "C2/m", "property": "band gap", "method": {"name": "HSE06, without phonons or spin–orbit coupling", "program": "dft"}, "notes": ["HSE06 exaggerates a metal's splitting of the spins, and can make a half-metal of one that really has no such gap, or no moments.", "The calculation keeps the crystal's symmetry, so it could miss a gap that needs orbitals or charges to order, or atoms to pair.", "The remaining notes are on the crystal's structure and ground state.", "A partly filled 5f shell has several states in r²SCAN, and a calculation can end in one that is up to 0.1 eV per atom above the lowest, with another gap and another ranking of the magnetic orders. An order of the 5f electrons can distort a crystal far more here than it really does: in our tests it strained a cubic one by 3.5%.", "r²SCAN+rVV10 can give a metal moments that are too large, or that the real one lacks, and can choose the wrong order."], "caution": "Some of these results are doubtful; see the notes after them.", "structure": {"cell": {"a": 11.001, "b": 14.418, "c": 5.623, "beta": 118.7}, "sites": [["Pu", "4g", 0, 0.1548, 0], ["Br", "4g", 0, 0.3425, 0], ["Br", "4h", 0, 0.1314, 0.5], ["Br", "8j", 0.225, 0.3561, 0.7456], ["F", "2a", 0, 0, 0]], "relaxed_in": "r²SCAN+rVV10", "starting_structure": "a calculated one from the Alexandria database"}, "values": {"band_gap_eV": 0.0, "gap_of_one_spin_eV": 4.03}, "ground_state": {"method": "r²SCAN+rVV10", "program": "dft", "energy_above_hull_meV_per_atom": 177, "band_gap_eV": 0.0, "band_gap_with_spin_orbit_eV": 0.0, "magnetic_order": "ferromagnetic", "kind_of_order_is_decided_in_this_method": false}, "notes_on_the_results": {"notes": ["It is a half-metal in HSE06: the minority spin has a gap of 4.03 eV, with the Fermi level about 0.5 eV above the gap's lower edge.", "In r²SCAN+rVV10 it is a half-metal too.", "The remaining notes are on the crystal's structure and ground state.", "The crystal's relaxation began in space group Immm with 11 atoms in the primitive cell, and didn't keep that symmetry.", "The ground state's moments on plutonium are the spins alone, without the orbital moments that spin–orbit coupling brings. The real moments on plutonium, and their order, may be quite different, or they may vanish.", "The magnetic order is undecided, since an order that lay near or below parallel spins in rougher runs has no final run on this structure.", "r²SCAN puts the filled 5f levels of plutonium too high and the empty ones too low, which can close a gap, and then makes its magnetic order unreliable. Such salts are usually insulators, so the real crystal may well have a gap."], "on_the_method": {"known_error": "In our tests HSE06 and r²SCAN disagreed on which magnets are half-metals, as on Co₂MnSi and Co₂FeSi, and we have no test of one spin's gap against measurement."}}, "run_times": {"this_property": ["HSE06 single point with band energies (11 atoms, 45 k-points, bands at 11 k-points, spin-polarised): 17 min on 16 vCPUs (Intel Xeon).", "PBEsol+U single point, 2 runs (11 atoms, 9 k-points, spin-polarised): 8 to 18 s each on 4 vCPUs (AMD EPYC).", "PBEsol+U search for the lowest filling of the orbitals (11 atoms, 9 k-points, spin-polarised, light settings): 36 s on 4 vCPUs (AMD EPYC).", "HSE06 single point (11 atoms, 45 k-points, spin-polarised): 16 min on 16 vCPUs (Intel Xeon).", "Together these used 8.9 vCPU-hours."]}}